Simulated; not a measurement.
{"formula": "Bi6FeNb3O18", "space_group": "P1", "property": "electronic permittivity and Born charges", "method": {"name": "HSE06 perturbation theory, with the ions held, on the structure from r²SCAN+U (U = 2.5 eV on Fe), in its magnetic order", "program": "dft", "known_error": "In our tests of HSE06 on 15 magnetic insulators, beside four in which it gave no value or didn't finish, the electronic permittivity was typically 6% from the measured one, and no crystal's mean error was much over 10%, except in two compounds of Eu, whose values were 20 and 51% too high."}, "notes": ["The indices and the reflectance, at normal incidence, hold well below the gap and above the vibrations, and the polarisability is by Clausius and Mossotti's relation. A single permittivity is a mean over directions, and the single index and the reflectance follow from the mean electronic permittivity. The principal indices are listed lowest first, and the birefringence is their spread.", "Tensors have x along a and y in the plane of a and b, and a Born tensor is that of the atom at its site's listed position, with a row for each direction of the field. An element's sites are numbered in the structure's order.", "The structure's stability wasn't tested in HSE06.", "The values leave out spin–orbit coupling.", "The remaining notes are on the crystal's structure and ground state.", "In our tests on oxides, the gap in r²SCAN with a U missed measured ones by 0.5 eV on average, and was about as often too wide as too narrow.", "r²SCAN+U can choose the wrong magnetic order, or give one to a crystal that really has none."], "structure": {"cell": {"a": 5.44, "b": 5.501, "c": 13.093, "alpha": 90.2, "beta": 101.65, "gamma": 90.24}, "sites": [["Bi", "1a", 0, 0, 0], ["Bi", "1a", 0.0399, 0.5111, 0.1948], ["Bi", "1a", 0.2661, 0.509, 0.6153], ["Bi", "1a", 0.4432, 0.4691, -0.0043], ["Bi", "1a", 0.5887, 0.99, 0.1997], ["Bi", "1a", 0.7448, 1.0124, 0.6157], ["Fe", "1a", 0.3341, 0.0652, 0.7767], ["Nb", "1a", 0.1676, 0.0591, 0.4279], ["Nb", "1a", 0.6678, 0.561, 0.4285], ["Nb", "1a", 0.8417, 0.5696, 0.7793], ["O", "1a", 0.026, 0.305, 0.7303], ["O", "1a", 0.0282, 0.0651, 0.2878], ["O", "1a", 0.0944, 0.7959, 0.7327], ["O", "1a", 0.247, 0.2742, 0.1003], ["O", "1a", 0.2697, 0.7697, 0.1008], ["O", "1a", 0.329, 0.1111, 0.5989], ["O", "1a", 0.3455, 0.0947, 0.921], ["O", "1a", 0.3699, 0.3777, 0.4253], ["O", "1a", 0.4648, 0.8795, 0.4281], ["O", "1a", 0.5278, 0.3925, 0.7676], ["O", "1a", 0.6435, 0.8851, 0.7673], ["O", "1a", 0.6665, 0.5897, 0.2877], ["O", "1a", 0.6707, 0.6074, 0.5977], ["O", "1a", 0.7505, 0.2745, 0.1006], ["O", "1a", 0.7781, 0.7738, 0.1031], ["O", "1a", 0.9064, 0.3067, 0.468], ["O", "1a", 0.968, 0.5627, 0.9194], ["O", "1a", 0.9698, 0.8057, 0.4714]], "relaxed_in": "r²SCAN+U (U = 2.5 eV on Fe)", "starting_structure": "a calculated one from the Materials Project"}, "values": {"electronic_permittivity": 5.54, "refractive_index": 2.35, "principal_refractive_indices": [2.317, 2.348, 2.393], "birefringence": 0.075, "reflectance_below_the_gap": 0.163, "electronic_polarisability_Å3_per_formula_unit": 55.1, "electronic_permittivity_tensor": [[5.72, 0.03, -0.02], [0.03, 5.51, -0.03], [-0.02, -0.03, 5.37]], "born_charges_e": [{"site": "Bi1", "mean": 4.54, "tensor": [[4.7, 0.4, -0.59], [0.58, 4.66, -0.22], [-0.8, 0.13, 4.26]]}, {"site": "Bi2", "mean": 4.52, "tensor": [[4.78, -0.12, -0.46], [-0.21, 4.76, 0], [-0.87, -0.13, 4.02]]}, {"site": "Bi3", "mean": 4.8, "tensor": [[5.37, -0.48, -0.17], [-0.12, 4.59, 0.03], [-0.16, 0.07, 4.44]]}, {"site": "Bi4", "mean": 4.52, "tensor": [[4.48, -0.02, 0.47], [-0.17, 4.71, 0.29], [0.74, 0.59, 4.37]]}, {"site": "Bi5", "mean": 4.7, "tensor": [[4.9, 0.29, 0.43], [0.3, 4.72, -0.17], [1.0, -0.61, 4.47]]}, {"site": "Bi6", "mean": 4.72, "tensor": [[4.7, 0.22, 0.35], [0.06, 4.99, -0.28], [0.18, 0.05, 4.48]]}, {"site": "Fe", "mean": 4.24, "tensor": [[4.38, 0.28, -0.28], [-0.2, 4.11, 0.24], [-0.38, 0.38, 4.24]]}, {"site": "Nb1", "mean": 7.2, "tensor": [[7.89, 0.71, 0.31], [-0.26, 7.0, 0.03], [0.37, -0.71, 6.72]]}, {"site": "Nb2", "mean": 7.25, "tensor": [[7.89, -0.61, -0.31], [0.43, 7.04, -0.33], [-0.27, -0.88, 6.82]]}, {"site": "Nb3", "mean": 6.38, "tensor": [[6.83, -0.25, 0.37], [0.03, 6.36, -0.18], [0.24, 0.2, 5.94]]}, {"site": "O1", "mean": -2.99, "tensor": [[-3.33, 0.68, 0.61], [0.71, -3.64, -0.75], [0.42, -0.65, -1.99]]}, {"site": "O2", "mean": -2.91, "tensor": [[-2.26, -0.21, -1.25], [-0.27, -1.85, 0.04], [-1.34, 0.36, -4.61]]}, {"site": "O3", "mean": -2.98, "tensor": [[-3.56, -0.69, 0.08], [-0.68, -3.4, -0.05], [0.12, -0.16, -1.98]]}, {"site": "O4", "mean": -2.81, "tensor": [[-2.89, 0.19, 0.51], [-0.04, -2.93, -0.42], [0.22, -0.25, -2.61]]}, {"site": "O5", "mean": -2.87, "tensor": [[-2.96, -0.46, -0.42], [0.11, -3.04, 0.09], [-0.29, -0.15, -2.6]]}, {"site": "O6", "mean": -2.96, "tensor": [[-2.9, 0.63, -0.3], [0.93, -3.02, -0.16], [-0.31, -0.24, -2.95]]}, {"site": "O7", "mean": -2.76, "tensor": [[-2.32, -0.45, 0.77], [-0.55, -2.44, -0.45], [0.87, -0.75, -3.51]]}, {"site": "O8", "mean": -3.12, "tensor": [[-4.14, -2.17, 0.17], [-2.22, -3.47, -0.16], [0.38, 0.07, -1.74]]}, {"site": "O9", "mean": -3.08, "tensor": [[-4.16, 2.13, -0.15], [2.09, -3.29, -0.18], [-0.44, 0.07, -1.79]]}, {"site": "O10", "mean": -2.87, "tensor": [[-3.84, -1.24, -0.63], [-1.33, -2.52, 0.18], [-0.63, 0.16, -2.26]]}, {"site": "O11", "mean": -2.83, "tensor": [[-3.09, 1.24, 0.22], [1.24, -3.17, 0.57], [0.54, 0.36, -2.23]]}, {"site": "O12", "mean": -2.94, "tensor": [[-2.07, 0.06, 1.18], [0.13, -2.09, 0.65], [1.06, 0.96, -4.67]]}, {"site": "O13", "mean": -3.01, "tensor": [[-2.87, -0.5, 0.15], [-0.76, -2.91, -0.05], [0.29, -0.23, -3.25]]}, {"site": "O14", "mean": -2.84, "tensor": [[-3.02, 0.15, -0.59], [-0.39, -2.91, 0.21], [-0.22, 0.4, -2.58]]}, {"site": "O15", "mean": -2.82, "tensor": [[-2.98, 0.08, 0.5], [0.31, -2.99, 0.24], [0.32, 0.19, -2.49]]}, {"site": "O16", "mean": -3.19, "tensor": [[-3.8, 1.81, -0.48], [1.75, -3.74, 0.39], [-0.5, 0.54, -2.03]]}, {"site": "O17", "mean": -2.75, "tensor": [[-1.93, 0.1, -0.97], [0.22, -1.89, 0.02], [-0.99, -0.32, -4.42]]}, {"site": "O18", "mean": -3.16, "tensor": [[-3.81, -1.79, 0.46], [-1.69, -3.63, 0.4], [0.45, 0.56, -2.04]]}]}, "ground_state": {"method": "r²SCAN+U", "program": "dft", "energy_above_hull_meV_per_atom": 0, "magnetic_order": "antiferromagnetic"}, "run_times": {"this_property": ["HSE06 single point (56 atoms, 8 k-points, spin-polarised): 5.2 min on 16 vCPUs (Intel Xeon).", "HSE06 DFPT permittivity and Born charges with their ground state (56 atoms, 8 k-points, further k-points of its own for the field's response, spin-polarised): 28 min on 32 vCPUs (AMD EPYC).", "Together these used 16 vCPU-hours."]}}